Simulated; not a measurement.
{"formula": "Tl4Y3NpSe8", "space_group": "R-3m", "property": "electric field gradients and quadrupole couplings", "method": {"name": "r²SCAN+rVV10", "program": "dft", "known_error": "In our tests on 74 crystals, none a known magnet or with a U, 83 quadrupole couplings lay typically 10% from the measured ones, but small ones can be far off, and in four salts with nearly degenerate d orbitals Fe's Mössbauer splittings were mostly 1.6 to 3 times too large."}, "notes": ["The gradients are for atoms at rest. Vzz is the tensor's principal value of largest size. A site's number counts its element's sites in the structure's order.", "Spin–orbit coupling is left out, which can move the gradients at and beside Tl and Np. In our tests it moved some heavy elements' by next to nothing, and Bi's in Bi₂Se₃ by over half.", "We haven't compared a gradient at Tl1 and Tl2 with measurement, so the known error doesn't cover it.", "The gradients are those of the magnetic state, whose order, uneven filling of the orbitals or slight distortion can give a site a gradient or an asymmetry that the structure's symmetry forbids. Where it makes a site's atoms differ, the largest is given.", "The remaining notes are on the crystal's structure and ground state.", "A partly filled 5f shell has several states in r²SCAN, and a calculation can end in one that is up to 0.1 eV per atom above the lowest, with another gap and another ranking of the magnetic orders.", "The ground state's moments on neptunium are the spins alone, without the orbital moments that spin–orbit coupling brings. The real moments on neptunium, and their order, may be quite different, or they may vanish.", "r²SCAN puts the filled 5f levels of neptunium too high and the empty ones too low, so the real gap may be much wider than r²SCAN's.", "With spin–orbit coupling a gap in r²SCAN+rVV10 is usually too narrow, so it needn't be nearer the real one than the gap without.", "r²SCAN+rVV10 can choose the wrong magnetic order, or give one to a crystal that really has none."], "caution": "The crystal's structure or ground state is in some doubt; see the notes after the results.", "structure": {"cell": {"a": 8.348, "c": 23.018}, "sites": [["Tl", "3a", 0, 0, 0], ["Tl", "9e", 0.5, 0, 0], ["Y", "9d", 0.5, 0, 0.5], ["Np", "3b", 0, 0, 0.5], ["Se", "6c", 0, 0, 0.2353], ["Se", "18h", 0.1638, 0.8362, 0.0975]], "relaxed_in": "r²SCAN+rVV10", "starting_structure": "a calculated one from the Alexandria database"}, "values": {"sites": {"Tl1": {"Vzz_1e21_V_per_m2": -6.57, "asymmetry": 0.0}, "Tl2": {"Vzz_1e21_V_per_m2": -5.43, "asymmetry": 0.06}, "Y": {"Vzz_1e21_V_per_m2": 1.02, "asymmetry": 0.27}, "Np": {"Vzz_1e21_V_per_m2": null}, "Se1": {"Vzz_1e21_V_per_m2": 2.01, "asymmetry": 0.0, "Vzz_axis": "along c"}, "Se2": {"Vzz_1e21_V_per_m2": 3.31, "asymmetry": 0.76, "Vzz_axis": "at 53° to its shortest bond (to Y)"}}}, "ground_state": {"method": "r²SCAN+rVV10", "program": "dft", "energy_above_hull_meV_per_atom": 2, "magnetic_order": "ferromagnetic", "kind_of_order_is_decided_in_this_method": false}, "notes_on_the_results": {"notes": ["In 10²¹ V/m², Vzz comes out as +11.0 (asymmetry 0.00) at Np. That isn't given as a value, since the f shell may be partly filled, and this calculation can't be relied on for which of its orbitals are filled.", "By Löwdin's projections, Se1's p orbital along the axis of Vzz holds 1.55 electrons, and the two across it 1.59 each on average; Se2's p orbital along the axis of Vzz holds 1.53 electrons, and the two across it 1.57 each on average. These counts move charge from anions to cations, so they compare only between sites with like neighbours, and to about 0.03 electron. In our tests an imbalance of under 0.2 electron followed the gradient poorly.", "The remaining notes are on the crystal's structure and ground state.", "The magnetic order is undecided, since the lowest states are too close to rank with confidence.", "The magnetic order is in doubt, since the runs that ranked the orders may have filled the orbitals differently."]}, "run_times": {"this_property": ["r²SCAN+rVV10 single point with electric field gradients (16 atoms, 108 k-points, spin-polarised): 74 s on 16 vCPUs (Intel Xeon).", "r²SCAN+rVV10 single point (16 atoms, 108 k-points, spin-polarised): 67 s on 16 vCPUs (Intel Xeon).", "Together these used 38 vCPU-minutes."]}}